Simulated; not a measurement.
{"formula": "BaPdScSe3", "space_group": "Pnma", "property": "orbital make-up of the electronic states", "method": {"name": "r²SCAN+rVV10, with Löwdin's projections of the states", "program": "our DFT code", "known_error": "In our tests on 61 crystals, our DFT code and VASP agreed within 0.05 eV on a centre and 1 point on a share nine times in ten, but another choice of orbitals often changes a share by 10 to 60% of itself, and typically moves a centre by 0.1 eV, or by 0.3 for an early metal's d and 0.7 for a metal's p."}, "notes": ["Our DFT code projects the states on free atoms' orbitals, made orthogonal by Löwdin's method, and our own script averages over energy, so counts and shares are approximate.", "A shell's centre is the mean energy of the middle 80% of its filled states, over all its element's atoms, and its marks are the means around their 10% and 90% points. Its count includes its share of the bonds, so a formally empty shell has one too.", "Energies are from the Fermi level, and states are counted down to −12 eV, or −17 for Ba 5p, Sc 3d and Se 4p. A shell may have gaps between its marks, so its centre is a mean and needn't be a level. Weight in a distant band can pull a mark far out, and the centre too.", "Densities of states are of both spins, and are converged to about 5%, except beside narrow peaks and in dips. Those at the Fermi level are averaged over about 0.1 eV, so beside a steep edge they take in its tail.", "The rest of the states lies in shells that aren't named, such as most elements' outer s, or in no orbital, as between the atoms. Most metals' empty p shells aren't projected on, so their neighbours' counts and shares take in part of that weight.", "The empty d shell of Ba is projected on for the shares, and not for the counts.", "The d shells of Ba and Sc are wide enough to take in part of the neighbours' states, so their weight in the filled states and at the Fermi level can be too high.", "These states are calculated without spin–orbit coupling, which would split Ba 5p and Se 4p."], "structure": {"cell": {"a": 13.903, "b": 4.09, "c": 10.47}, "sites": [["Ba", "4c", 0.2307, 0.25, 0.0468], ["Pd", "4c", 0.5018, 0.25, 0.5875], ["Sc", "4c", 0.0228, 0.25, 0.3352], ["Se", "4c", 0.0931, 0.25, 0.5741], ["Se", "4c", 0.3565, 0.25, 0.7652], ["Se", "4c", 0.404, 0.25, 0.3695]], "relaxed_in": "r²SCAN+rVV10", "starting_structure": "a calculated one from the Open Quantum Materials Database"}, "values": {"filled_shells": {"Ba 5p": {"electrons_per_atom": 6.0, "centre_eV": -13.06, "lower_mark_eV": -13.9, "upper_mark_eV": -12.1}, "Pd 4d": {"electrons_per_atom": 9.2, "centre_eV": -2.63, "lower_mark_eV": -4.7, "upper_mark_eV": -0.7}, "Sc 3d": {"electrons_per_atom": 1.7, "centre_eV": null, "lower_mark_eV": null, "upper_mark_eV": -1.0}, "Se 4p": {"electrons_per_atom": 4.9, "centre_eV": -2.88, "lower_mark_eV": -4.8, "upper_mark_eV": -0.9}}, "states_at_the_fermi_level_per_eV_per_atom": 0.3, "mean_states_per_eV_per_atom_in_ranges_from_the_fermi_level": {"−1.5 to 0 eV": 0.61, "−0.3 to 0 eV": 0.31, "0 to 0.3 eV": 0.32, "0 to 1.5 eV": 0.14}, "shares_at_the_fermi_level_percent": {"Se 4p": 45, "Pd 4d": 40, "Sc 3d": 6, "Ba 5d": 4, "the rest": 5}, "states_at_the_fermi_level_per_eV_per_atom_of_its_element": {"Ba 5d": 0.078, "Pd 4d": 0.71, "Sc 3d": 0.11, "Se 4p": 0.27}}, "ground_state": {"method": "r²SCAN+rVV10", "program": "our DFT code", "energy_above_hull_meV_per_atom": 51, "magnetic_order": "none"}, "notes_on_the_results": {"notes": ["Part of Sc 3d lies far down, among the s bands, which pull its lower mark down to −8.5 eV, and can pull its centre too, which comes out at −2.71 eV, so neither is given as a value.", "Within 1.5 eV of the Fermi level the density of states, per eV and atom and averaged over about 0.1 eV, is highest (0.80) at −1.35 eV. Within 1.5 eV of the Fermi level it is lowest (0.040) at +1.10 eV."]}, "run_times": {"this_property": ["Our DFT code, r²SCAN+rVV10 single point with density of states, 2 runs (24 atoms, 108 k-points, 560-point k-mesh for the density of states): 92 s to 1.9 min each on 16 vCPUs (AMD EPYC).", "Of these, the runs added for the analysis of the shells (methods run: r²SCAN+rVV10) used 30 vCPU-minutes.", "Of these, the runs added for the analysis of the Fermi level (methods run: r²SCAN+rVV10) used 25 vCPU-minutes.", "A calculation may also rest on runs that weren't added for it."]}}